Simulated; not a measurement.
{"formula": "RhPt2Zn4", "space_group": "I4/mmm", "property": "Bader charges", "method": {"name": "r²SCAN, with Bader's analysis of the density", "program": "our DFT code", "known_error": "In our tests on over 100 crystals, our DFT code's and VASP's mean charges of an element differed by 0.01 e in the median, and by about 0.3 e at most, in perchlorates, where our DFT code's match a calculation with all the electrons."}, "notes": ["A Bader charge is not an oxidation state: in a salt it's usually smaller, and in an alloy it also counts how the atoms share the space.", "Our own script averages the atoms' charges, and gives any maximum of the density on a bond between two like atoms of a non-metal or metalloid to those atoms.", "Electrons between the atoms, as in an electride, count as an atom's unless the density has a maximum there.", "The values leave out spin–orbit coupling."], "structure": {"cell": {"a": 5.833, "c": 6.265}, "sites": [["Rh", "2a", 0, 0, 0], ["Pt", "4c", 0, 0.5, 0], ["Zn", "8f", 0.25, 0.25, 0.25]], "relaxed_in": "r²SCAN", "starting_structure": "a calculated one from the Alexandria database"}, "values": {"mean_charges_e": {"Rh": -0.52, "Pt": -0.83, "Zn": 0.55}, "mean_basin_volumes_Å3": {"Rh": 17.4, "Pt": 20.3, "Zn": 12.2}}, "ground_state": {"method": "r²SCAN", "program": "our DFT code", "energy_above_hull_meV_per_atom": 35, "magnetic_order": "none"}, "run_times": {"this_property": ["Our DFT code, r²SCAN single point with Bader charges (7 atoms, 864 k-points): 21 s on 4 vCPUs (AMD EPYC)."]}}